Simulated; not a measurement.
{"formula": "Sc3Rh2IrSn3", "space_group": "P-62m", "property": "Mössbauer parameters", "of": {"nucleus": "193Ir"}, "method": {"name": "r²SCAN", "program": "dft", "known_error": "These runs use's own PAW data, which differ from the ground state's."}, "notes": ["Spin–orbit coupling is left out, which can move the gradients at and beside Ir and Sn. In our tests it moved some heavy elements' by next to nothing, and Bi's in Bi₂Se₃ by over half."], "values": {"sites": {"Ir": {"isomer_shift_mm_per_s": 0.18, "quadrupole_splitting_mm_per_s": 3.84, "Vzz_1e21_V_per_m2": 24.9, "asymmetry": 0, "Vzz_axis": "along c"}}}, "structure": {"cell": {"a": 7.456, "c": 3.533}, "sites": [["Sc", "3f", 0.393, 0, 0], ["Rh", "2d", "1/3", "2/3", 0.5], ["Ir", "1a", 0, 0, 0], ["Sn", "3g", 0.7244, 0, 0.5]], "relaxed_in": "r²SCAN", "starting_structure": "a calculated one from the Open Quantum Materials Database"}, "ground_state": {"method": "r²SCAN", "program": "dft", "energy_above_hull_meV_per_atom": 32, "magnetic_order": "none"}, "notes_on_the_results": {"notes": ["The parameters are for atoms at rest. Velocities are for the γ ray of 73 keV. The splitting has the sign of eQVzz, for the ground level's tabulated quadrupole moment Q of +751 mb (Stone, IAEA, INDC(NDS)-0833, 2021).", "By Löwdin's projections in the DFT code, Ir's d orbitals hold 8.22 electrons, and dxy + dx²−y² − (dxz + dyz)/2 − dz² is +0.05, with z along the axis of Vzz. These counts move charge from anions to cations, so they compare only between sites with like neighbours, and to about 0.03 electron. A positive imbalance makes Vzz more positive, but uneven p orbitals, which aren't counted, often outweigh it.", "The isomer shift is against Ir metal, from the density at the nucleus by a straight line that is fitted to the measured shifts of 7 sites. So few sites make the known error itself unsure, and five of them are complex ions, which we calculated in salts of our own choice."]}, "run_times": {"this_property": ["r²SCAN single point with electric field gradients (9 atoms, 2,783 k-points): 3.7 min on 4 vCPUs (Intel Xeon).", "r²SCAN single point with electric field gradients on a coarser k-mesh as a check (9 atoms, 1,458 k-points): 57 s on 4 vCPUs (Intel Xeon).", "r²SCAN single point (9 atoms, 686 k-points): 34 s on 4 vCPUs (AMD EPYC).", "Together these used 21 vCPU-minutes."]}}